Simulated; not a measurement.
{"formula": "Rb3LuSb2O6", "space_group": "P-3m1", "property": "relaxed structure and formation energy", "method": {"name": "r²SCAN", "program": "dft", "known_error": "On oxides and halides in our tests, it missed measured formation enthalpies by 0.07 eV per atom and volumes by 1% on average. Its competing phases and elements may have used any of our builds. Put on one zero, their energies agreed within 0.13 meV per atom in nine of ten, but about one magnetic run in fifty ended in another state."}, "notes": ["A learned potential took the relaxation's first steps, and DFT finished it. No distortion of lower symmetry was looked for, except any that an order of spins or orbitals brings, so the crystal may be unstable against one.", "The values with spin–orbit coupling rest on a further run, with no atom moved. All the others leave it out.", "The hull is built from a list of measured and predicted phases of these elements, in the same method. Most of those were relaxed by a learned potential and then loosely by DFT, which in a few left the potential's cell as it was.", "A label such as Rb1 counts that element's sites, in the structure's order.", "The formation energy is relative to bcc Rb, hcp Lu (ferromagnetic in r²SCAN, unlike the real metal; the moments lower that metal by about 25 meV per Lu atom), rhombohedral Sb and O₂ molecules.", "Our list of phases has no other structure of this formula, so none was compared.", "The gap in r²SCAN is typically 20 to 30% too narrow, by our tests."], "structure": {"cell": {"a": 6.077, "c": 7.424}, "sites": [["Rb", "1a", 0, 0, 0], ["Rb", "2d", "1/3", "2/3", 0.3409], ["Lu", "1b", 0, 0, 0.5], ["Sb", "2d", "1/3", "2/3", 0.8], ["O", "6i", 0.1712, 0.8288, 0.6768]], "relaxed_in": "r²SCAN", "before_relaxation": {"source": "a guess, made by putting other elements into another crystal's structure, and relaxing or resizing it with learned potentials", "space_group": "P-3m1", "cell": {"a": 6.053, "c": 7.426}, "sites": [["Rb", "1a", 0, 0, 0], ["Rb", "2d", "1/3", "2/3", 0.3401], ["Lu", "1b", 0, 0, 0.5], ["Sb", "2d", "1/3", "2/3", 0.8006], ["O", "6i", 0.1704, 0.8296, 0.6767]]}}, "values": {"formation_energy_eV_per_atom": -2.141, "energy_above_hull_meV_per_atom": 0, "cohesive_energy_eV_per_atom": 4.53, "band_gap_eV": 3.03, "gap_is_direct": false, "least_direct_gap_eV": 3.38, "density_g_per_cm3": 5.39, "volume_Å3_per_atom": 19.78, "magnetic_order": "none", "formation_energy_with_spin_orbit_eV_per_atom": -2.135, "band_gap_with_spin_orbit_eV": 3.01, "least_direct_gap_with_spin_orbit_eV": 3.3, "dimensions_of_bonding": 3, "is_polar": false, "nearest_neighbours_Å": {"Sb–O": 1.94, "Lu–O": 2.23, "Rb–O": 3.0}, "neighbours": {"Rb1": "6 O at 3.00 Å", "Rb2": "9 O (3 at 3.02 and 6 at 3.04 Å)", "Lu": "6 O at 2.23 Å [LuO₆ octahedron]", "Sb": "3 O at 1.94 Å [SbO₃ trigonal pyramid]", "O": "1 Sb at 1.94 Å, 1 Lu at 2.23 Å and 4 Rb (1 at 3.00, 1 at 3.02 and 2 at 3.04 Å)"}, "shortest_distances_of_other_pairs_Å": {"Rb–Sb": 3.41, "Rb–Lu": 3.7}, "lowest_mixture_of_other_formulas": [{"formula": "Rb4Sb2O5", "space_group": "Pnma", "share_of_atoms": 0.458, "formation_energy_eV_per_atom": -1.651, "structure_is_from": "the Materials Project"}, {"formula": "RbSbO2", "space_group": "C2/c", "share_of_atoms": 0.333, "formation_energy_eV_per_atom": -1.634, "structure_is_from": "the Materials Project"}, {"formula": "Lu2O3", "space_group": "Ia-3", "share_of_atoms": 0.208, "formation_energy_eV_per_atom": -3.86, "structure_is_from": "the Materials Project"}], "energy_above_that_mixture_meV_per_atom": -36}, "notes_on_the_results": {"notes": ["Through its 6 O, Lu shares corners with 6 Sb. Through its 3 O, Sb shares corners with 3 Lu. That count leaves out Rb.", "The relaxed crystal is itself among the listed phases, one built by analogy with a form of Rb₃YSb₂O₆.", "No moments survive from a start with parallel spins.", "The band gap is indirect, from Γ to K. The least direct gap lies at Γ."]}, "run_times": {"relaxation_and_ground_state": ["The learned potential PET-MAD, first guess at the structure, which DFT may not use (12 atoms): 13 s on 4 vCPUs (AMD EPYC).", "r²SCAN single point, 3 runs (12 atoms): from 8 s (36 k-points) to 15 s (144 k-points) on 4 vCPUs (Intel Xeon), summing to 34 s.", "r²SCAN relaxation (12 atoms, 36 k-points, 5 steps): 12 s on 4 vCPUs (Intel Xeon).", "r²SCAN single point with band energies, 2 runs (12 atoms, 36 k-points): 9 s (bands at 7 k-points) and 17 s (bands at 39 k-points) on 4 vCPUs (Intel Xeon).", "r²SCAN+SOC single point with band energies (12 atoms, 36 k-points, bands at 9 k-points): 9 s on 16 vCPUs (Intel Xeon).", "Together these used 8.1 vCPU-minutes."]}}